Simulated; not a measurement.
{"formula": "NiMnTeO6", "space_group": "P4_2nm", "property": "magnetic ground state among collinear orders", "method": {"name": "r²SCAN+U (U = 2.4 eV on Ni and 1.7 eV on Mn)", "program": "dft", "known_error": "On oxides and halides with a U in our tests, it told rightly whether a magnet has a net moment or is an antiferromagnet in 158 of 184, missed measured ordered moments by 0.3 μB on average, and gave an order to 10 of 11 that really have none."}, "notes": ["The moments are spins alone, and a site's is that within a sphere whose radius is about 0.4 of its atom's shortest bond.", "A label such as O2 counts that element's sites, in the structure's order.", "The values with spin–orbit coupling rest on a further run, with no atom moved and the spins started along c. All the others leave it out.", "In our tests on oxides, the gap in r²SCAN with a U missed measured ones by 0.5 eV on average, and was about as often too wide as too narrow."], "caution": "Some of these results are doubtful; see the notes after them.", "structure": {"cell": {"a": 4.544, "c": 8.961}, "sites": [["Ni", "2a", 0, 0, 0], ["Mn", "2a", 0, 0, 0.3309], ["Te", "2a", 0, 0, 0.6673], ["O", "4c", 0.1871, 0.1871, 0.4976], ["O", "4c", 0.1989, 0.1989, 0.1727], ["O", "4c", 0.201, 0.201, 0.8269]], "relaxed_in": "r²SCAN+U (U = 2.4 eV on Ni and 1.7 eV on Mn)", "starting_structure": "a calculated one from the Alexandria database"}, "values": {"magnetic_order": "ferromagnetic", "kind_of_order_is_decided_in_this_method": true, "net_moment_μB_per_formula_unit": 5.0, "magnetisation_T": 0.63, "site_moments_μB": {"Ni": 1.66, "Mn": 2.75, "O2": 0.03}, "with_spin_orbit": {"sizes_of_spin_moments_μB": {"Ni": 1.66, "Mn": 2.75}, "net_spin_moment_μB_per_formula_unit": 5.0}, "without_it_on_the_same_k_points": {"sizes_of_spin_moments_μB": {"Ni": 1.66, "Mn": 2.75}, "net_spin_moment_μB_per_formula_unit": 5.0}, "list_of_orders": [{"order": "parallel spins", "energy_meV_per_magnetic_atom": 0}, {"order": "spins opposed in none of the Mn–Ni pairs at 2.97 Å, 1/4 at 3.55 Å and half of the Ni–Ni pairs at 4.54 Å", "energy_meV_per_magnetic_atom": 9.0}, {"order": "spins opposed in all of the Mn–Ni pairs at 2.97 Å, half at 3.55 Å and all of the Ni–Ni pairs at 4.54 Å", "energy_meV_per_magnetic_atom": 11.0}, {"order": "Mn opposed to Ni (spins opposed in all of the Mn–Ni pairs at 2.97 Å, all at 3.55 Å and none of the Ni–Ni pairs at 4.54 Å)", "energy_meV_per_magnetic_atom": 38}]}, "ground_state": {"method": "r²SCAN+U", "program": "dft", "energy_above_hull_meV_per_atom": 0}, "notes_on_the_results": {"notes": ["By their coarse meshes of k-points, the list's energies can be several meV off.", "This is the lowest state found from 14 collinear starts. The list's distances and energies, per Ni or Mn atom, are from rougher runs with fewer k-points, on the structure relaxed from parallel spins. With the two compared states relaxed and with the full k-points, the best other state of short period (spins opposed in all of the Mn–Ni pairs at 2.97 Å, none at 3.55 Å and none of Ni–Ni at 4.54 Å) lies 11.5 meV per Ni or Mn atom higher. An order that turns over less often, as with two layers up and two down, lies closer to parallel spins, at +8.5 meV per Ni or Mn atom with the full k-points, but isn't counted as the best other state. The list leaves out further states, from +11.8 up."]}}